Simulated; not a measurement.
{"material": "amorphous SiO₂/largely crystalline HfO₂ with an oxide layer of 50% Ac and 50% Ce, at 3.6×10¹⁴ cations/cm²", "family": "thinner and thicker dipole layers between amorphous silica and largely crystalline hafnia", "design": {"dopant": "Ce", "codopant": "Ac", "share": 50, "cations": 4}, "added_cations_1e14_per_cm2": {"Ac": 1.81, "Ce": 1.81}, "method": "Learned potentials made this structure. NEP89 quenched the two films, and PET-MAD relaxed them, and then, with every mass set to 25 u, melted the middle of the stack at 5000 K, held it at 3200 K for 4.5 ps, cooled it to 1400 K in 9 ps and then to 100 K, and relaxed it. r²SCAN at 500 eV (PAW, Γ point, dipole correction) then relaxed it for up to 12 steps, towards 0.12 eV/Å. Atoms tagged 0 stayed where the potentials put them, and those tagged 2 moved as one body. The undoped stacks' and crystalline oxides' values were calculated beforehand in the DFT code, with the same PAW files. A threshold shift is the vacuum step of a blank, which is the same stack with a layer of HfO₂, less this stack's. The blank's layer has as many cations as this one. What HSE06 adds to the blank is taken from a blank with eight. No cell was tested for whether bonds still join the silica to the hafnia.", "check_against_measurements": "At this dose the method failed its check. With La, Al and Y, mean shifts from the blank were 0.165 V off, where predicting no shift gives 0.166, though the three came out in the measured order. From the stack with no layer, which wasn't the check's zero, they were 0.05 V off. The measured values were interpolated or scaled from other doses, and the other elements and quantities are unchecked at this one. No measured shift was compared for Ac. No measured shift was compared for Ce.", "limits": "There is no silicon channel, gate metal or fixed charge, and the layer was put at the interface by hand. The potentials have no explicit long-range electrostatics. PET-MAD's energies favour large dipoles more than r²SCAN's do, so it probably exaggerates differences between layers. The slab's free faces can set its gap. The melt's height is fixed by an assumed volume for each oxide, which the added thickness mostly repeats.", "note": "This is one small glass. Its step scatters from glass to glass by 0.6 to 1.2 V, depending on the layer, so only the mean of many is a prediction. A state's shares are as the DFT code divides it among the atoms, and another division would give other shares.", "zero_of_the_shifts": "The blank only adds HfO₂ to HfO₂, which should shift nothing, yet its vacuum step lies 0.21 ± 0.05 V from that of the stack with no layer, for an unknown cause. So the zero of these shifts is unsure by about that much, and those from the blank were mostly more negative than the measured ones.", "threshold_shift_of_all_cells_V": {"mean": -0.385, "standard_error": 0.079, "cells": 124, "mean_from_the_stack_with_no_layer": -0.179}, "r2SCAN": {"vacuum_step_hafnia_less_silica_eV": -0.488, "slab_gap_eV": 0.798, "highest_filled_state_shares": {"O": 0.95, "Si": 0.0, "Hf": 0.05, "Ce": 0.0, "Ac": 0.0}, "lowest_empty_state_shares": {"O": 0.04, "Si": 0.0, "Hf": 0.0, "Ce": 0.96, "Ac": 0.0}, "threshold_shift_V": -0.701, "largest_force_left_eV_per_angstrom": 0.061, "dopants": {"Ac": {"effective_coordination_number": 6.33, "oxygen_bond_angstrom": 2.613, "share_of_its_oxygens_on_Si": 0.29, "share_of_its_oxygens_on_Hf": 0.71}, "Ce": {"effective_coordination_number": 3.11, "oxygen_bond_angstrom": 2.111, "share_of_its_oxygens_on_Si": 0.57, "share_of_its_oxygens_on_Hf": 0.29}}, "Si_O_Si_bridges": 42, "oxygens_on_one_Si": 12, "O_O_bonds": 0}, "structure_from_the_learned_potentials": {"cell_angstrom": [10.5, 10.5, 28.0], "elements": "O O Si O O O O O O O Si O O O Si Si O O Si Si O O Si Si O O Si O Si Si O Si Si Si Si Si O Si Si O Si O Si O O O O O Si O O O O O O Si O O O O O O O Si O O Si O O O O O O Hf Hf Hf O O O Hf O O O O O Hf O O O Hf Hf Hf O O O Hf O O O O O Hf O O O O O O O Hf O O O O Hf O Hf O O Hf Hf O O O Hf O O O O O Hf O Hf Hf Hf Hf O Hf O O O Hf O Hf O Ce Ac O O Ce O Ac O O O", "tags": "10100010110100101111011010000011100011111111101011110000100000100001011122112221211122111112122221211212212122121111121221112222222111121112222111111111111", "positions_angstrom": [[8.622, 8.745, 9.992], [10.096, 2.97, 6.032], [1.891, 0.647, 11.371], [10.276, 7.886, 8.155], [8.275, 9.634, 7.512], [0.673, 5.413, 7.274], [8.379, 6.69, 12.217], [6.567, 9.819, 5.367], [1.058, 6.149, 9.661], [0.726, 1.473, 12.188], [7.968, 6.648, 6.381], [4.909, 7.295, 15.356], [10.433, 0.871, 7.576], [6.603, 4.826, 8.373], [5.396, 9.144, 10.296], [10.237, 1.318, 6.022], [8.944, 3.475, 15.418], [7.546, 9.158, 12.382], [7.107, 1.249, 10.362], [1.469, 5.077, 10.806], [8.426, 7.992, 5.525], [3.08, 1.659, 10.894], [4.486, 6.698, 13.929], [3.906, 7.888, 7.931], [1.374, 6.072, 12.11], [9.047, 0.356, 5.398], [1.273, 0.52, 8.408], [5.052, 3.951, 6.551], [8.095, 9.594, 5.899], [8.754, 8.41, 8.464], [5.943, 6.666, 13.001], [3.925, 9.452, 12.964], [3.021, 2.666, 9.588], [2.573, 0.771, 5.868], [4.541, 2.48, 7.002], [5.128, 10.182, 6.032], [2.451, 10.201, 12.631], [0.046, 2.944, 12.502], [8.829, 9.553, 11.37], [6.574, 3.581, 14.374], [7.019, 7.594, 12.151], [6.277, 10.435, 9.79], [10.263, 4.314, 15.122], [2.749, 4.195, 10.175], [0.661, 3.469, 13.965], [2.347, 10.496, 7.303], [3.853, 5.249, 14.046], [4.578, 6.407, 7.782], [7.9, 3.857, 9.013], [7.95, 4.482, 10.498], [6.241, 7.806, 10.719], [7.421, 2.286, 9.143], [7.896, 7.128, 7.95], [5.435, 1.147, 6.714], [3.135, 2.264, 6.206], [9.962, 4.317, 6.994], [4.942, 9.961, 14.112], [4.354, 2.448, 8.609], [2.32, 7.533, 7.692], [6.473, 6.124, 6.024], [8.878, 5.3, 6.271], [1.109, 0.936, 5.187], [4.202, 8.598, 9.35], [0.96, 6.769, 8.168], [9.624, 3.639, 8.441], [4.681, 8.892, 6.917], [5.628, 5.337, 7.174], [1.764, 2.09, 8.746], [3.78, 10.468, 5.108], [8.516, 0.614, 11.025], [10.044, 1.532, 16.91], [1.307, 10.412, 9.96], [5.823, 5.633, 20.881], [7.078, 2.131, 22.463], [7.27, 4.19, 16.304], [5.772, 2.115, 18.738], [8.546, 5.635, 21.068], [5.824, 2.132, 20.881], [5.786, 0.382, 22.838], [10.353, 7.122, 12.875], [5.784, 7.388, 22.837], [9.145, 0.57, 14.012], [4.619, 7.49, 19.222], [7.066, 0.351, 15.803], [0.531, 3.884, 22.829], [9.662, 7.384, 21.356], [2.587, 5.466, 18.145], [7.695, 8.096, 14.892], [5.41, 4.966, 16.964], [3.269, 0.685, 17.32], [8.319, 0.577, 17.338], [7.08, 9.13, 22.463], [4.439, 0.491, 19.223], [3.298, 2.134, 21.077], [5.826, 9.128, 20.879], [9.66, 3.883, 21.355], [0.532, 0.383, 22.83], [10.014, 7.244, 19.319], [8.548, 9.132, 21.069], [4.689, 3.784, 19.32], [2.594, 1.338, 15.554], [4.41, 7.386, 21.367], [7.424, 2.684, 17.659], [8.227, 7.382, 22.886], [2.972, 3.884, 22.889], [6.883, 8.481, 17.479], [5.784, 3.886, 22.838], [8.364, 5.77, 16.769], [8.225, 3.884, 22.881], [1.823, 9.132, 22.462], [10.133, 3.946, 19.06], [0.53, 7.383, 22.83], [0.466, 7.284, 17.146], [6.484, 2.055, 11.644], [6.026, 8.907, 15.671], [4.71, 2.157, 17.066], [0.356, 2.129, 18.652], [0.574, 5.628, 20.873], [4.579, 9.632, 17.04], [1.824, 5.631, 22.461], [7.079, 5.634, 22.462], [0.434, 3.892, 11.248], [1.677, 9.925, 17.636], [2.188, 2.257, 18.151], [9.661, 0.384, 21.357], [3.296, 9.136, 21.077], [2.971, 0.384, 22.892], [3.296, 5.635, 21.075], [0.57, 2.131, 20.875], [8.227, 0.382, 22.884], [4.412, 0.384, 21.368], [10.183, 8.988, 12.002], [9.21, 7.395, 15.926], [0.182, 8.986, 18.511], [5.626, 9.233, 18.75], [4.412, 3.886, 21.366], [0.127, 8.162, 14.516], [4.499, 5.602, 18.578], [9.84, 5.764, 14.436], [0.573, 9.129, 20.875], [8.544, 2.133, 21.068], [1.825, 2.133, 22.461], [2.97, 7.384, 22.89], [0.58, 5.668, 18.372], [8.945, 2.961, 12.679], [7.355, 1.157, 13.737], [3.164, 3.79, 15.856], [6.97, 0.384, 18.817], [9.412, 9.341, 16.938], [7.216, 4.331, 12.442], [4.671, 9.741, 11.58], [0.699, 0.002, 15.003], [3.578, 7.875, 13.188], [9.82, 0.332, 19.182], [0.736, 4.54, 16.412]]}, "structure_after_r2SCAN": {"cell_angstrom": [10.5, 10.5, 28.0], "elements": "O O Si O O O O O O O Si O O O Si Si O O Si Si O O Si Si O O Si O Si Si O Si Si Si Si Si O Si Si O Si O Si O O O O O Si O O O O O O Si O O O O O O O Si O O Si O O O O O O Hf Hf Hf O O O Hf O O O O O Hf O O O Hf Hf Hf O O O Hf O O O O O Hf O O O O O O O Hf O O O O Hf O Hf O O Hf Hf O O O Hf O O O O O Hf O Hf Hf Hf Hf O Hf O O O Hf O Hf O Ce Ac O O Ce O Ac O O O", "tags": "10100010110100101111011010000011100011111111101011110000100000100001011122112221211122111112122221211212212122121111121221112222222111121112222111111111111", "positions_angstrom": [[8.665, 8.738, 9.987], [10.096, 2.97, 6.032], [1.926, 0.571, 11.308], [10.276, 7.886, 8.155], [8.275, 9.634, 7.512], [0.673, 5.413, 7.274], [8.426, 6.632, 12.013], [6.567, 9.819, 5.367], [1.075, 6.128, 9.649], [0.719, 1.367, 12.084], [7.968, 6.648, 6.381], [4.963, 7.12, 15.084], [10.433, 0.871, 7.576], [6.603, 4.826, 8.373], [5.43, 9.161, 10.206], [10.237, 1.318, 6.022], [8.921, 3.288, 15.206], [7.527, 9.091, 12.289], [7.12, 1.234, 10.258], [1.499, 5.029, 10.766], [8.426, 7.992, 5.525], [3.095, 1.623, 10.876], [4.532, 6.542, 13.656], [3.906, 7.888, 7.931], [1.397, 5.979, 12.088], [9.047, 0.356, 5.398], [1.273, 0.52, 8.408], [5.052, 3.951, 6.551], [8.095, 9.594, 5.899], [8.754, 8.41, 8.464], [6.002, 6.513, 12.754], [3.99, 9.369, 12.833], [3.029, 2.646, 9.586], [2.573, 0.771, 5.868], [4.541, 2.48, 7.002], [5.128, 10.182, 6.032], [2.503, 10.095, 12.518], [0.05, 2.848, 12.348], [8.847, 9.555, 11.37], [6.565, 3.38, 14.214], [7.065, 7.518, 11.97], [6.293, 10.44, 9.648], [10.237, 4.151, 14.935], [2.8, 4.179, 10.155], [0.675, 3.33, 13.806], [2.347, 10.496, 7.303], [3.916, 5.087, 13.725], [4.578, 6.407, 7.782], [7.909, 3.849, 8.972], [7.968, 4.472, 10.452], [6.262, 7.802, 10.562], [7.436, 2.281, 9.049], [7.896, 7.128, 7.95], [5.435, 1.147, 6.714], [3.135, 2.264, 6.206], [9.962, 4.317, 6.994], [5.01, 9.844, 13.998], [4.354, 2.448, 8.609], [2.32, 7.533, 7.692], [6.473, 6.124, 6.024], [8.878, 5.3, 6.271], [1.109, 0.936, 5.187], [4.175, 8.622, 9.336], [0.96, 6.769, 8.168], [9.624, 3.639, 8.441], [4.681, 8.892, 6.917], [5.628, 5.337, 7.174], [1.758, 2.084, 8.755], [3.78, 10.468, 5.108], [8.505, 0.592, 10.938], [10.087, 1.343, 16.683], [1.336, 10.348, 9.911], [5.901, 5.363, 20.628], [7.156, 1.861, 22.21], [7.301, 3.987, 16.194], [5.796, 1.848, 18.497], [8.624, 5.365, 20.815], [5.902, 1.862, 20.628], [5.864, 0.112, 22.585], [10.341, 7.03, 12.775], [5.862, 7.118, 22.584], [9.044, 0.467, 13.703], [4.689, 7.233, 18.973], [7.162, 0.119, 15.61], [0.609, 3.614, 22.576], [9.74, 7.113, 21.103], [2.613, 5.21, 17.92], [7.755, 7.824, 14.642], [5.422, 4.751, 16.727], [3.344, 0.424, 17.03], [8.409, 0.354, 17.186], [7.158, 8.86, 22.21], [4.489, 0.221, 18.965], [3.376, 1.864, 20.824], [5.905, 8.858, 20.626], [9.739, 3.613, 21.102], [0.61, 0.113, 22.577], [10.041, 6.991, 19.07], [8.626, 8.862, 20.816], [4.743, 3.515, 19.064], [2.648, 1.068, 15.279], [4.488, 7.116, 21.114], [7.473, 2.464, 17.484], [8.306, 7.111, 22.633], [3.051, 3.613, 22.636], [6.997, 8.212, 17.244], [5.863, 3.616, 22.585], [8.418, 5.532, 16.658], [8.304, 3.613, 22.628], [1.901, 8.862, 22.21], [10.209, 3.661, 18.826], [0.609, 7.113, 22.577], [0.526, 7.062, 16.935], [6.477, 2.05, 11.526], [6.119, 8.676, 15.461], [4.795, 1.888, 16.782], [0.474, 1.871, 18.419], [0.652, 5.357, 20.62], [4.672, 9.358, 16.81], [1.902, 5.361, 22.208], [7.158, 5.363, 22.209], [0.467, 3.811, 11.122], [1.746, 9.71, 17.414], [2.278, 2.033, 17.845], [9.739, 0.114, 21.104], [3.374, 8.866, 20.824], [3.05, 0.114, 22.639], [3.375, 5.365, 20.822], [0.649, 1.861, 20.622], [8.305, 0.112, 22.631], [4.49, 0.114, 21.115], [10.198, 8.978, 12.006], [9.208, 7.207, 15.822], [0.28, 8.734, 18.286], [5.709, 8.963, 18.51], [4.491, 3.616, 21.113], [0.144, 7.971, 14.432], [4.513, 5.344, 18.361], [9.768, 5.581, 14.242], [0.651, 8.858, 20.622], [8.622, 1.862, 20.816], [1.903, 1.863, 22.208], [3.048, 7.113, 22.637], [0.606, 5.414, 18.143], [8.945, 2.907, 12.513], [7.23, 1.039, 13.629], [3.189, 3.551, 15.588], [7.018, 0.13, 18.6], [9.472, 9.134, 16.737], [7.246, 4.252, 12.376], [4.781, 9.801, 11.509], [0.629, -0.14, 14.753], [3.684, 7.773, 12.923], [9.883, 0.084, 18.931], [0.718, 4.358, 16.211]]}, "run_times": ["melt and quench of 2 cells with the learned potential PET-MAD, 64 runs (155 atoms): 1,849 to 4,348 s each on 4 vCPUs (AMD EPYC, Intel Xeon).", "r²SCAN relaxation, 128 runs (155 atoms): 403 to 8,822 s each on 16 vCPUs (AMD EPYC, Intel Xeon).", "HSE06 single point, 4 runs (155 atoms): 722 to 1,228 s each on 16 vCPUs (AMD EPYC, Intel Xeon)."]}